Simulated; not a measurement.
{"formula": "ZrAu2Zn", "space_group": "Pmmn", "property": "optical response and colour of a metal", "method": {"name": "r²SCAN", "program": "dft", "known_error": "In our tests on 21 metals, its reflectance near 633 nm missed the measured one by 4 percentage points in the median, but by 19 to 28 in copper, TiN and AuAl₂, and in an earlier test by 38 in VN."}, "notes": ["The spectrum is that of independent particles, without local fields or spin–orbit coupling. The free electrons' damping isn't calculated, but taken as 0.1 eV. The transitions between bands are smeared by 0.1 eV, and their lifetimes, which would smooth peaks and dips, are left out.", "A reflectance is a flat surface's at normal incidence, and the colour is that of its mirror reflection in daylight. They and ε are means over polarisations. The film is free-standing and has that mean ε, and the sunlight is AM1.5G. The sphere is far smaller than the wavelength, and a value for a range is a mean over photon energy.", "r²SCAN puts the filled d bands of Au too high, so any transitions from them begin too low, in a true metal by some tenths of an eV.", "The lowest plasmon is taken as the first energy at which ε₁ rises through zero with an ε₂ under 2, or under 5 if that zero is sharp. The strongest peak of energy loss can lie far higher. Over 8 eV ε₁ often grazes zero, so the plasmon can be many eV wide, and another zero could have counted. Its energy hasn't been tested against measurement."], "structure": {"origin_choice": 2, "cell": {"a": 4.677, "b": 6.468, "c": 4.696}, "sites": [["Zr", "2a", 0.25, 0.25, 0.2245], ["Au", "4e", 0.25, 0.5002, 0.7212], ["Zn", "2b", 0.25, 0.75, 0.2293]], "relaxed_in": "r²SCAN", "starting_structure": "a guess, made by putting other elements into another crystal's structure, and relaxing or resizing it with learned potentials"}, "values": {"unscreened_plasma_energy_of_free_electrons_eV": 5.12, "least_unscreened_plasma_energy_over_polarisations_eV": 4.88, "polarisation_of_plasmon_and_onset": "none, as they are those of the mean ε", "lowest_plasmon_eV": 12.63, "interband_onset_eV": null, "reflectance_percent": {"450 nm": 44, "550 nm": 48, "633 nm": 53, "650 nm": 54}, "permittivity_at_633_nm": {"ε1": -2.7, "ε2": 16}, "interband_ε2": {"0.5 eV": 33, "0.75 eV": 33, "1 eV": 30, "1.25 eV": 25, "1.5 eV": 24, "2 eV": 15, "3 eV": 13, "5 eV": 10}, "plasmonic_quality_−ε1/ε2_at_633_nm": 0.17, "colour_CIELAB": {"L*": 75, "a*": 2, "b*": 5, "C*": 5}, "sunlight_absorbed_by_an_opaque_piece_percent": 43, "daylight_through_a_10_nm_film_percent": 31, "width_of_hyperbolic_range_eV": 0.0, "absorption_of_a_small_sphere_in_water_um2_per_um3": {"400 to 700 nm": 17, "700 to 1350 nm": 5.8}, "mean_interband_ε2_from_800_to_2500_nm": 29}, "ground_state": {"method": "r²SCAN", "program": "dft", "energy_above_hull_meV_per_atom": 0, "magnetic_order": "none"}, "notes_on_the_results": {"notes": ["The free electrons' plasma energy is 5.12 eV (5.2 along a, 5.3 along b and 4.9 along c). The mean ε₁ first rises through zero at 2.21 eV, but with an ε₂ of 14 that is too damped to count as a plasmon. The lowest zero that is sharp, or has little loss, is the plasmon at 12.63 eV.", "Up to 8 eV, the mean ε₂ of the transitions between bands has a local peak of 11 at 4.9 eV. It is already over 1 at 0.3 eV, the lowest energy that is looked at, so no onset is given. A clear window, in which it stays under 1 just above the plasmon, is looked for only where the plasmon lies under 5 eV.", "At 633 nm, depending on the polarisation, it reflects 51% along a, 53% along b and 57% along c, a contrast of 6 points.", "Between 0.5 and 5 eV, a small sphere of it in water absorbs with its most prominent peak at 4.16 eV, where its cross-section for each volume is 46 μm² per μm³ and ε is 0.05 + 7.8i for the polarisation that absorbs most. The sphere's plasmon needs ε₁ near −3.5 and a small ε₂.", "From 2.08 eV to 2.66 eV, ε₁ is negative for one polarisation and positive for another, and that is the widest of several such stretches. But to count as hyperbolic it has to be larger in size than ε₂ in both, and no such range is 0.05 eV wide. Within that stretch it comes nearest at 2.48 eV, where ε is 1.1 + 14i along a, 2.2 + 12i along b and −2.3 + 13i along c."]}, "run_times": {"this_property": ["r²SCAN single point with independent-particle optics (8 atoms, 420 k-points, 210-point k-mesh for the optics, 117 bands, k·p interpolation between the k-points): 2.0 min on 4 vCPUs (Intel Xeon)."]}}